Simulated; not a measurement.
{"formula": "La8IrIn2", "space_group": "C2/m", "property": "Mössbauer parameters", "of": {"nucleus": "193Ir"}, "method": {"name": "r²SCAN", "program": "dft", "known_error": "These runs use's own PAW data, which differ from the ground state's."}, "notes": ["Spin–orbit coupling is left out, which can move the gradients at and beside Ir and In. In our tests it moved some heavy elements' by next to nothing, and Bi's in Bi₂Se₃ by over half."], "structure": {"cell": {"a": 18.751, "b": 5.645, "c": 7.044, "beta": 110.19}, "sites": [["La", "4i", 0.0936, 0, 0.4029], ["La", "4i", 0.1466, 0, 0.9225], ["La", "4i", 0.2883, 0, 0.7587], ["La", "4i", 0.4968, 0, 0.2196], ["Ir", "2a", 0, 0, 0], ["In", "4i", 0.3235, 0, 0.3131]], "relaxed_in": "r²SCAN", "starting_structure": "a calculated one from the Alexandria database"}, "values": {"sites": {"Ir": {"isomer_shift_mm_per_s": 2.54, "quadrupole_splitting_mm_per_s": 5.01, "Vzz_1e21_V_per_m2": 30.1, "asymmetry": 0.7, "Vzz_axis": "towards a neighbouring La"}}}, "ground_state": {"method": "r²SCAN", "program": "dft", "energy_above_hull_meV_per_atom": null, "magnetic_order": "none"}, "notes_on_the_results": {"notes": ["The parameters are for atoms at rest. Velocities are for the γ ray of 73 keV. The splitting has the sign of eQVzz, for the ground level's tabulated quadrupole moment Q of +751 mb (Stone, IAEA, INDC(NDS)-0833, 2021).", "By Löwdin's projections in the DFT code, Ir's d orbitals hold 7.97 electrons, and dxy + dx²−y² − (dxz + dyz)/2 − dz² is +0.06, with z along the axis of Vzz. These counts move charge from anions to cations, so they compare only between sites with like neighbours, and to about 0.03 electron. A positive imbalance makes Vzz more positive, but uneven p orbitals, which aren't counted, often outweigh it.", "The isomer shift is against Ir metal, from the density at the nucleus by a straight line that is fitted to the measured shifts of 7 sites. So few sites make the known error itself unsure, and five of them are complex ions, which we calculated in salts of our own choice.", "The remaining notes are on the crystal's structure and ground state.", "We don't give the energy above the hull, which is in doubt."]}, "run_times": {"this_property": ["r²SCAN single point with electric field gradients (11 atoms, 576 k-points): 4.4 min on 4 vCPUs (Intel Xeon).", "r²SCAN single point with electric field gradients on a coarser k-mesh as a check (11 atoms, 240 k-points): 2.0 min on 4 vCPUs (Intel Xeon).", "r²SCAN single point (11 atoms, 240 k-points): 21 s on 16 vCPUs (AMD EPYC).", "Together these used 31 vCPU-minutes."]}}